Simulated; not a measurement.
{"formula": "LaTaRh2Sb2", "space_group": "Pmn2_1", "property": "orbital make-up of the electronic states", "method": {"name": "r²SCAN, with Löwdin's projections of the states", "program": "our DFT code", "known_error": "In our tests on 61 crystals, our DFT code and VASP agreed within 0.05 eV on a centre and 1 point on a share nine times in ten, but another choice of orbitals often changes a share by 10 to 60% of itself, and typically moves a centre by 0.1 eV, or by 0.3 for an early metal's d and 0.7 for a metal's p."}, "notes": ["Our DFT code projects the states on free atoms' orbitals, made orthogonal by Löwdin's method, and our own script averages over energy, so counts and shares are approximate.", "A shell's centre is the mean energy of the middle 80% of its filled states, over all its element's atoms, and its marks are the means around their 10% and 90% points. Its count includes its share of the bonds, so a formally empty shell has one too.", "Energies are from the valence-band top, and states are counted down to −12 eV, or −17 for La 5d, Ta 5d, Sb 5s and Sb 5p. A shell may have gaps between its marks, so its centre is a mean and needn't be a level. Weight in a distant band can pull a mark far out, and the centre too.", "The shares of the highest filled and the lowest empty state are means over any states that are degenerate with them. Those within 0.3 eV can differ, since a flatter band nearby can outweigh that state.", "The rest of the states lies in shells that aren't named, such as most elements' outer s, or in no orbital, as between the atoms. Most metals' empty p shells aren't projected on, so their neighbours' counts and shares take in part of that weight.", "The d shell of La is wide enough to take in part of the neighbours' states, so its weight in the filled states can be too high.", "The f shell of La is empty in the free atom, so its count is mixed in from other states, and its weight in the filled states depends much on the projection.", "r²SCAN puts the empty f levels of La too low, so their share of the lowest empty states can be too high.", "These states are calculated without spin–orbit coupling, which would split Sb 5p and Ta 5d."], "caution": "The crystal's structure or ground state is in some doubt; see the notes after the results.", "structure": {"cell": {"a": 4.483, "b": 9.324, "c": 6.5}, "sites": [["La", "2a", 0, 0.1174, 0], ["Ta", "2a", 0, 0.6126, 0.0055], ["Rh", "2a", 0, 0.3976, 0.2682], ["Rh", "2a", 0, 0.8266, 0.2218], ["Sb", "2a", 0, 0.1513, 0.4961], ["Sb", "2a", 0, 0.6183, 0.5191]], "relaxed_in": "r²SCAN", "starting_structure": "a calculated one from the Open Quantum Materials Database"}, "values": {"filled_shells": {"La 5d": {"electrons_per_atom": 2.3, "centre_eV": -2.28, "lower_mark_eV": null, "upper_mark_eV": -0.5}, "La 4f": {"electrons_per_atom": 0.2, "centre_eV": -1.99, "lower_mark_eV": -4.5, "upper_mark_eV": -0.5}, "Ta 5d": {"electrons_per_atom": 3.7, "centre_eV": -2.7, "lower_mark_eV": -5.4, "upper_mark_eV": -0.7}, "Rh 4d": {"electrons_per_atom": 8.4, "centre_eV": -2.9, "lower_mark_eV": -4.5, "upper_mark_eV": -1.2}, "Sb 5s": {"electrons_per_atom": 1.5, "centre_eV": -9.91, "lower_mark_eV": -10.5, "upper_mark_eV": -6.5}, "Sb 5p": {"electrons_per_atom": 3.6, "centre_eV": -3.24, "lower_mark_eV": -5.2, "upper_mark_eV": -0.8}}, "shares_within_0.3_eV_of_the_valence_band_top_percent": {"Sb 5p": 28, "Rh 4d": 27, "La 5d": 19, "Ta 5d": 17, "La 4f": 2, "the rest": 6}, "shares_within_0.3_eV_of_the_conduction_band_bottom_percent": {"La 5d": 33, "Rh 4d": 24, "Ta 5d": 18, "Sb 5p": 13, "La 4f": 3, "Sb 5s": 2, "the rest": 8}, "shares_of_the_highest_filled_state_percent": {"Ta 5d": 27, "Rh 4d": 25, "Sb 5p": 22, "La 5d": 18, "La 4f": 3, "the rest": 5}, "shares_of_the_lowest_empty_state_percent": {"La 5d": 27, "Rh 4d": 25, "Ta 5d": 19, "Sb 5p": 11, "Sb 5s": 4, "La 4f": 3, "the rest": 10}}, "ground_state": {"method": "r²SCAN", "program": "our DFT code", "energy_above_hull_meV_per_atom": 54, "magnetic_order": "none"}, "notes_on_the_results": {"notes": ["Part of La 5d lies far down, among the s bands, which pull its lower mark down to −7.0 eV, so that isn't given as a value.", "The remaining notes are on the crystal's structure and ground state.", "Without spin–orbit coupling, a narrow gap in r²SCAN of a compound of Sb, Te, Hg or Tl can be too wide as well as too narrow."]}, "run_times": {"this_property": ["Our DFT code, r²SCAN single point with density of states (12 atoms, 140 k-points, 702-point k-mesh for the density of states): 65 s on 16 vCPUs (AMD EPYC)."]}}